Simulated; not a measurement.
{"formula": "Co2SbAs", "space_group": "Pmmn", "property": "magnetocrystalline anisotropy and orbital moments", "method": {"name": "r²SCAN with spin–orbit coupling, in the projected form, by second variation, summed by tetrahedra, without the spins' canting", "program": "dft", "known_error": "On 20 ferromagnetic metals in our tests, given their measured structures and orders, it had the measured easy direction for 16 and the anisotropy constant within a factor of two for 10, but another order can reverse its sign. r²SCAN has no unique form for spins that can tilt. On 60 random magnets with small cells, in the DFT code but with smearing, older PAW data and coarser k-meshes, the spin–orbit part in its multicollinear form, which we trust less, differed from the projected form's by a median of 21%, and had the other sign for 6."}, "notes": ["The anisotropy is for 0 K, and includes the dipolar energy. We haven't tested the orbital moments against measurements.", "The remaining notes are on the crystal's structure and ground state.", "r²SCAN puts the magnetic metals Cr, Fe and Co too low in energy beside many of their compounds, so one that has been made can seem unstable, most of all where that element is among its competing phases."], "caution": "The crystal's structure or ground state is in some doubt; see the notes after the results.", "structure": {"origin_choice": 2, "cell": {"a": 3.708, "b": 5.106, "c": 6.367}, "sites": [["Co", "4e", 0.25, 0.0055, 0.2238], ["Sb", "2a", 0.25, 0.25, 0.5844], ["As", "2b", 0.25, 0.75, 0.9148]], "relaxed_in": "r²SCAN", "starting_structure": "a calculated one from the Open Quantum Materials Database"}, "values": {"anisotropy_constant_MJ_per_m3": 0.3, "anisotropy_energy_meV_per_magnetic_atom": 0.056, "easy_axis": "[104]", "hard_axis": "b", "direction_is_clear_of_the_k_point_error": true, "orbital_moments_μB": {"spins along [104]": {"Co": 0.05}, "spins along [1 0 −0.08]": {"Co": 0.043}}}, "ground_state": {"method": "r²SCAN", "program": "dft", "energy_above_hull_meV_per_atom": 64, "magnetic_order": "antiferromagnetic"}, "notes_on_the_results": {"notes": ["In the calculated order, spins are opposed in all of the Co–Co pairs at 2.50 Å and in all at 2.61 Å. The real crystal's pattern can be another.", "Spin–orbit coupling is added to the collinear state by second variation. In r²SCAN the spin moments within atomic spheres are Co ±0.66 μB.", "The easiest direction is [104]. Spins along [1 0 −0.08] cost 0.056 meV per magnetic atom more, and along b, the hardest, 0.106. The barrier between the first two is K = 0.296 MJ/m³, to within about 0.018 from the k-points and how they are summed. The order has less symmetry than the crystal, and these directions are for one of its domains.", "In meV per magnetic atom, the energy along [1 0 −0.08] less that along [104] is made of +0.053 from spin–orbit coupling in second variation with smearing, +0.002 from removing the smearing and +0.001 from the dipolar fields between the atoms (without a sample's shape). Half the change in each element's spin–orbit energy is Co −0.013, Sb +0.061, As +0.003. That splits what two elements cause together equally between them, and would add up to the first part if second order were exact.", "Orbital moments are means over a site's atoms, projected on orthogonalised (Löwdin) atomic orbitals, in second variation, and positive where parallel to the atom's spin.", "The dipolar part is summed over the spin density of the run without spin–orbit coupling. It leaves out each atom's field on itself, taking an atom to be all the points that lie nearest to it.", "In its projected form, r²SCAN sees the spin density only along the direction that is being tested, so a tilt of the spins away from that direction has no exchange field. Symmetry lets the spins cant when they lie along some of these directions. The projected form leaves out the energy of that canting, which can exceed the whole anisotropy, and reverse its sign.", "The finest k-mesh has 1,200 points. The directions' energies are summed on it by tetrahedra, which have no smearing but converge more slowly with the k-mesh. The density, the spin and orbital moments and the elements' shares have a Gaussian smearing of 0.1 eV. The PAW data and the cutoff, of 561 eV, are the defaults of the DFT code.", "The remaining notes are on the crystal's structure and ground state.", "Learned potentials relaxed some other structures of this formula and put them higher, and DFT didn't calculate them, so one may still be lower.", "DFT often gives a metal weak moments that the real one lacks, so this one's may not be real.", "In its magnetic order, a distortion strains the crystal by up to 0.2%, which is averaged out in the structure that is given."]}, "run_times": {"this_property": ["r²SCAN single point (16 atoms, 150 k-points, spin-polarised): 63 s on 8 vCPUs (Intel Xeon).", "NumPy and SciPy, dipolar sum over the spin density: 10 s on 8 vCPUs (Intel Xeon).", "r²SCAN single point with force-theorem magnetic anisotropy, continued from the converged state (16 atoms, 150 k-points, 1,200-point k-mesh for the non-self-consistent bands, spin-polarised): 18 min on 8 vCPUs (Intel Xeon).", "Together these used 2.5 vCPU-hours."]}}